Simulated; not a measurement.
{"formula": "BaY2ZnO5", "space_group": "Pnma", "property": "relaxed structure and ground state", "method": {"name": "PBE+D3", "program": "dft", "in_general": "The crystal is relaxed with density functional theory in a plane-wave PAW code, using PBE+D3, with spin. That is PBE, a GGA functional, with the D3(BJ) correction for dispersion forces. DFT starts from a learned potential's guess (PET-MAD or PET-OMat) where that lies near the starting structure, and from the starting structure too where the guess goes far. A few collinear magnetic orders are tried wherever a moment survives, and the relaxation keeps the starting symmetry unless such an order lowers it. All this is at 0 K, for perfectly ordered crystals, without zero-point energy, spin–orbit coupling or a Hubbard U."}, "structure": {"cell": {"a": 12.32, "b": 5.707, "c": 7.074}, "sites": [["Ba", "4c", 0.1003, 0.25, 0.0779], ["Y", "4c", 0.2078, 0.25, 0.6199], ["Y", "4c", 0.4255, 0.25, 0.8998], ["Zn", "4c", 0.3496, 0.25, 0.3085], ["O", "4c", 0.4004, 0.25, 0.5746], ["O", "8d", 0.0653, 0.502, 0.6654], ["O", "8d", 0.2243, 0.4992, 0.3585]], "relaxed_in": "PBE+D3", "starting_structure": "a measured one from the Crystallography Open Database", "before_relaxation": {"space_group": "Pnma", "cell": {"a": 12.324, "b": 5.706, "c": 7.068}, "sites": [["Ba", "4c", 0.0996, 0.25, 0.0767], ["Y", "4c", 0.2063, 0.25, 0.622], ["Y", "4c", 0.4266, 0.25, 0.8956], ["Zn", "4c", 0.3495, 0.25, 0.3058], ["O", "4c", 0.394, 0.25, 0.575], ["O", "8d", 0.063, 0.513, 0.667], ["O", "8d", 0.243, 0.52, 0.355]]}}, "values": {"volume_Å3_per_atom": 13.82, "density_g_per_cm3": 6.15, "formation_energy_eV_per_atom": -2.967, "band_gap_eV": 3.18, "least_direct_gap_eV": 3.18, "magnetic_order": "none"}, "measured": ["Measured at an unlisted temperature: a = 12.324 Å, b = 5.706 Å and c = 7.068 Å (Michel and Raveau, Journal of Solid State Chemistry, 1983; COD 1001250). The relaxed volume is 0.1% larger. In the measured cell, the relaxed fractional coordinates put every atom within 0.26 Å of its measured place."], "notes_on_the_results": {"notes": ["Relaxed BaY₂ZnO₅: space group Pnma, 36 atoms in the primitive cell, 13.82 Å³ per atom, 6.15 g/cm³", "Neighbours: Ba has 11 O at 2.69 to 3.28 Å and 1 Zn at 3.19 Å. Y1 and Y2 have 7 O at 2.29 to 2.39 Å and 1 Zn at 2.81 to 3.04 Å. Zn has 5 O (1 at 1.98, 2 at 2.03 and 2 at 2.13 Å) and 2 Y at 2.81 and 3.04 Å [ZnO₅ square pyramid]. O1 has 1 Zn at 1.98 Å, 2 Y at 2.32 and 2.39 Å and 3 Ba (1 at 2.69 and 2 at 2.85 Å). O2 and O3 have 1 Zn at 2.03 to 2.13 Å, 3 Y at 2.29 to 2.37 Å and 2 Ba at 2.88 to 3.28 Å. The shortest Y–Y distance is 3.33 Å, Ba–Y 3.50 Å and Ba–Ba 3.93 Å.", "DFT ends in this structure both from the starting structure and from a learned potential's guess.", "Formation energy: −2.967 eV per atom, from bcc Ba (space group Im-3m), hcp Y (space group P6_3/mmc), hcp Zn (space group P6_3/mmc) and O₂ molecules.", "Magnetism: no moments survive from a start with parallel spins.", "Band gap (PBE+D3): 3.18 eV, direct, at Γ."]}, "run_times": {"this_calculation": ["The learned potential PET-MAD, first guess at the structure, which DFT may not use (36 atoms): 11 s on 4 vCPUs (Intel Xeon).", "PBE+D3 single point, 3 runs (36 atoms): from 29 s (80 k-points) to 33 s (24 k-points, spin-polarised) on 4 vCPUs (AMD EPYC), summing to 94 s.", "PBE+D3 relaxation, 2 runs (36 atoms): 9 s (24 k-points, 5 steps) and 10 s (18 k-points, 6 steps) on 16 vCPUs (AMD EPYC).", "PBE+D3 single point with band energies (36 atoms, 24 k-points, bands at 58 k-points): 16 s on 16 vCPUs (AMD EPYC).", "PBE+D3 single point with band energies, 3 runs (36 atoms, 24 k-points): from 13 s (bands at 6 k-points) to 18 s (bands at 15 k-points) on 4 vCPUs (AMD EPYC), summing to 48 s.", "s-dftd3, D3 dispersion energies at several volumes (36 atoms): 2 s on 4 vCPUs (AMD EPYC).", "Together these used 20 vCPU-minutes."]}}